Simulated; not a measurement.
{"formula": "ZrNb3V8", "space_group": "P3m1", "property": "Bader charges", "method": {"name": "r²SCAN, with Bader's analysis of the density", "program": "our DFT code", "known_error": "In our tests on over 100 crystals, our DFT code's and VASP's mean charges of an element differed by 0.01 e in the median, and by about 0.3 e at most, in perchlorates, where our DFT code's match a calculation with all the electrons."}, "notes": ["Sites are numbered by element in the order of the structure's list, and are given only where an element's atoms differ by 0.05 e or more.", "A Bader charge is not an oxidation state: in a salt it's usually smaller, and in an alloy it also counts how the atoms share the space.", "Our own script averages the atoms' charges, and gives any maximum of the density on a bond between two like atoms of a non-metal or metalloid to those atoms.", "Electrons between the atoms, as in an electride, count as an atom's unless the density has a maximum there."], "structure": {"cell": {"a": 5.115, "c": 8.152}, "sites": [["Zr", "1a", 0, 0, 0], ["Nb", "1a", 0, 0, 0.3797], ["Nb", "1b", "1/3", "2/3", 0.4998], ["Nb", "1b", "1/3", "2/3", 0.8717], ["V", "1c", "2/3", "1/3", 0.438], ["V", "1c", "2/3", "1/3", 0.9368], ["V", "3d", 0.4971, 0.5029, 0.192], ["V", "3d", 0.8355, 0.1645, 0.6827]], "relaxed_in": "r²SCAN", "starting_structure": "a calculated one from the Open Quantum Materials Database"}, "values": {"mean_charges_e": {"Zr": 1.13, "Nb": 0.3, "V": -0.25}, "charges_of_unlike_sites_e": {"Nb1": 0.32, "Nb2": 0.37, "Nb3": 0.21, "V1": -0.25, "V2": -0.38, "V3": -0.26, "V4": -0.2}, "mean_basin_volumes_Å3": {"Zr": 15.0, "Nb": 17.7, "V": 14.6}}, "ground_state": {"method": "r²SCAN", "program": "our DFT code", "energy_above_hull_meV_per_atom": 23, "magnetic_order": "none"}, "run_times": {"this_property": ["Our DFT code, r²SCAN single point with Bader charges (12 atoms, 576 k-points): 56 s on 4 vCPUs (AMD EPYC)."]}}